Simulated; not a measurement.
{"formula": "SrAl2Sb2", "space_group": "R-3m", "property": "band gap under pressure", "method": {"name": "r²SCAN+rVV10, from cells of slightly less and more volume with the shape and atoms relaxed, at 0 K", "program": "dft", "known_error": "In our tests of r²SCAN on nine mostly stiff crystals without moments, the gap's dE/d ln V was on average 1.0 eV from the measured one and its dE/dP 7 meV per GPa, though a soft crystal's error per GPa can be many times that."}, "notes": ["The slopes leave out spin–orbit coupling, which can change them."], "caution": "The crystal's structure or ground state is in some doubt; see the notes after the results.", "values": {"gap_slope_with_pressure_meV_per_GPa": -75.0, "gap_slope_with_log_volume_eV": 3.65, "least_direct_gap_slope_with_log_volume_eV": -3.74, "hydrostatic_bulk_modulus_GPa": 48.7}, "structure": {"cell": {"a": 4.362, "c": 27.109}, "sites": [["Sr", "3a", 0, 0, 0], ["Al", "6c", 0, 0, 0.4531], ["Sb", "6c", 0, 0, 0.2523]], "relaxed_in": "r²SCAN+rVV10", "starting_structure": "a calculated one from the Alexandria database"}, "ground_state": {"method": "r²SCAN+rVV10", "program": "dft", "energy_above_hull_meV_per_atom": 36, "band_gap_eV": 0.1, "band_gap_with_spin_orbit_eV": 0.07, "magnetic_order": "none"}, "notes_on_the_results": {"notes": ["With 1% less and more volume (steps of 0.01 in ln V), and the shape and atoms relaxed, the pressure changes by +0.50 and −0.48 GPa, which is a bulk modulus of 48.7 GPa. Each 1% of volume changes a by 0.30% and c by 0.40%.", "The r²SCAN+rVV10 gap changes by −37 meV when squeezed and by +37 meV when stretched, so dE/d ln V is 3.65 eV and dE/dP is −75.0 meV per GPa.", "The least direct gap changes by +37 meV when squeezed and by −37 meV when stretched, so its dE/d ln V is −3.74 eV and its dE/dP is 76.7 meV per GPa.", "The remaining notes are on the crystal's structure and ground state.", "In r²SCAN+rVV10, a gap as narrow as this crystal's is often half the real one, or less."]}, "run_times": {"this_property": ["r²SCAN+rVV10 relaxation in a fixed cell, 5 runs (5 atoms, 338 k-points): from 5 s (1 step) to 9 s (4 steps) on 16 vCPUs (AMD EPYC), summing to 35 s.", "r²SCAN+rVV10 single point with band energies, 3 runs (5 atoms, 196 k-points, bands at 89 k-points): 9 to 10 s each on 4 vCPUs (AMD EPYC), summing to 29 s.", "Together these used 11 vCPU-minutes."]}}